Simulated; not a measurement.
{"formula": "CrFe2GaC", "space_group": "P4/mmm", "property": "magnetic ground state among collinear orders", "method": {"name": "r²SCAN", "program": "dft", "known_error": "On metals of V to Ni other than oxides and halides in our tests, it told rightly whether a magnet has a net moment or is an antiferromagnet in 82 of 96, made strong magnets' net moments 14% too large on average, and gave moments to 13 of 22 that have no magnetic order. Its competing phases and elements may have used any of our builds. Put on one zero, their energies agreed within 0.13 meV per atom in nine of ten, but about one magnetic run in fifty ended in another state."}, "notes": ["The moments are spins alone, and a site's is that within a sphere whose radius is about 0.4 of its atom's shortest bond.", "The polarisation is averaged over about 0.1 eV.", "Moments that are too large can reverse the polarisation's sign, as they do in iron.", "r²SCAN puts the magnetic metals Cr, Fe and Co too low in energy beside many of their compounds, so one that has been made can seem unstable, most of all where that element is among its competing phases.", "In our tests r²SCAN made most magnetic metals' net moments too large, a few by over half. A weak moment can be several times too large, and even a large one may not be real."], "caution": "Some of these results are doubtful; see the notes after them.", "structure": {"cell": {"a": 3.812, "c": 3.877}, "sites": [["Cr", "1a", 0, 0, 0], ["Fe", "2e", 0, 0.5, 0.5], ["Ga", "1c", 0.5, 0.5, 0], ["C", "1b", 0, 0, 0.5]], "relaxed_in": "r²SCAN", "starting_structure": "a calculated one from the Alexandria database"}, "values": {"magnetic_order": "ferrimagnetic", "kind_of_order_is_decided_in_this_method": true, "net_moment_μB_per_formula_unit": 0.58, "magnetisation_T": 0.12, "site_moments_μB": {"Cr": 0.64, "Fe": [2.14, -2.24], "C": -0.04}, "spin_polarisation_at_fermi_level_percent": 6, "list_of_orders": [{"order": "spins opposed in half of the Fe–Fe pairs at 2.68 Å (no moment on Cr)", "energy_meV_per_magnetic_atom": -9.7}, {"order": "parallel spins (1.9 μB on Cr)", "energy_meV_per_magnetic_atom": 0}, {"order": "spins opposed in all of the Fe–Fe pairs at 2.68 Å, half of the Cr–Fe pairs at 2.75 Å and none of the Cr–Cr pairs at 3.80 Å (2.0 μB on Cr)", "energy_meV_per_magnetic_atom": 22}, {"order": "Cr opposed to Fe (spins opposed in none of the Fe–Fe pairs at 2.68 Å, all of the Cr–Fe pairs at 2.75 Å and none of the Cr–Cr pairs at 3.80 Å) (1.6 μB on Cr)", "energy_meV_per_magnetic_atom": 71}]}, "ground_state": {"method": "r²SCAN", "program": "dft", "energy_above_hull_meV_per_atom": 141}, "notes_on_the_results": {"notes": ["By their coarse meshes of k-points, the list's energies can be several meV off.", "Spins are opposed in half of the Fe–Fe pairs at 2.70 Å and in half of the Cr–Fe pairs at 2.72 Å.", "This is the lowest state found from 15 collinear starts. The list's distances and energies, per Cr or Fe atom, are from rougher runs with fewer k-points, on the structure relaxed from parallel spins. The order that ends lowest has half of Fe–Fe at 2.68 Å, half of Cr–Fe at 2.75 Å and none of Cr–Cr at 3.80 Å opposed. With the two compared states relaxed and with the full k-points, this state lies 25 meV per Cr or Fe atom below parallel spins. The list leaves out further states, from +23 up.", "This order ends lower than any in the list, after a relaxation that strains the crystal by up to 2.4%."]}}